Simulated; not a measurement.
{"material": "amorphous SiO₂/largely crystalline HfO₂ with an oxide layer of 75% W and 25% Pb", "family": "dipole layers between amorphous silica and largely crystalline hafnia", "design": {"dopant": "Pb", "codopant": "W", "share": 75}, "added_cations_1e14_per_cm2": {"Pb": 1.81, "W": 5.44}, "method": "Learned potentials made this structure. NEP89 quenched the two films, and PET-MAD relaxed them, and then, with every mass set to 25 u, melted the middle of the stack at 5000 K, held it at 3200 K for 4.5 ps, cooled it to 1400 K in 9 ps and then to 100 K, and relaxed it. r²SCAN at 500 eV (PAW, Γ point, dipole correction) then relaxed it for up to 12 steps, towards 0.12 eV/Å. Atoms tagged 0 stayed where the potentials put them, and those tagged 2 moved as one body. The undoped stacks' and crystalline oxides' values were calculated beforehand in the DFT code, with the same PAW files. A threshold shift is the vacuum step of a blank, which is the same stack with a layer of HfO₂, less this stack's.", "check_against_measurements": "This method missed its check: for six elements, differences between mean shifts were 0.32 V off, where 0.25 was allowed and predicting no change gives 0.44. That supports a large change's direction, and not its size. The other quantities are unchecked. No measured shift was compared for Pb. No measured shift was compared for W.", "limits": "There is no silicon channel, gate metal or fixed charge, and the layer was put at the interface by hand. The potentials have no explicit long-range electrostatics. PET-MAD's energies favour large dipoles more than r²SCAN's do, so it probably exaggerates differences between layers. The slab's free faces can set its gap. The melt's height is fixed by an assumed volume for each oxide, which the added thickness mostly repeats.", "note": "This is one small glass. Its step scatters from glass to glass by 0.6 to 1.2 V, depending on the layer, so only the mean of many is a prediction. A state's shares are as the DFT code divides it among the atoms, and another division would give other shares.", "zero_of_the_shifts": "The blank only adds HfO₂ to HfO₂, which should shift nothing, yet its vacuum step lies 0.26 ± 0.05 V from that of the stack with no layer, for an unknown cause. So the zero of these shifts is unsure by about that much, and those from the blank were mostly more negative than the measured ones.", "threshold_shift_of_all_cells_V": {"mean": -0.523, "standard_error": 0.065, "cells": 128, "mean_from_the_stack_with_no_layer": -0.258}, "r2SCAN": {"vacuum_step_hafnia_less_silica_eV": -1.39, "slab_gap_eV": 2.705, "highest_filled_state_shares": {"O": 0.95, "Si": 0.03, "Hf": 0.0, "W": 0.0, "Pb": 0.01}, "lowest_empty_state_shares": {"O": 0.4, "Si": 0.02, "Hf": 0.02, "W": 0.56, "Pb": 0.0}, "threshold_shift_V": -0.111, "largest_force_left_eV_per_angstrom": 0.106, "dopants": {"Pb": {"effective_coordination_number": 3.03, "oxygen_bond_angstrom": 2.277, "share_of_its_oxygens_on_Si": 0.67, "share_of_its_oxygens_on_Hf": 0.33}, "W": {"effective_coordination_number": 4.63, "oxygen_bond_angstrom": 1.838, "share_of_its_oxygens_on_Si": 0.5, "share_of_its_oxygens_on_Hf": 0.47}}, "Si_O_Si_bridges": 36, "oxygens_on_one_Si": 25, "O_O_bonds": 0}, "structure_from_the_learned_potentials": {"cell_angstrom": [10.5, 10.5, 31.0], "elements": "O Si O O O O Si O O O Si O O O Si O O Si O Si O Si O O O Si O Si Si O Si Si O O O O Si O O O O O Si O O O O O Si Si Si Si O O O O O O O O Si O O Si Si Si O O Si O Si O O Hf O Hf Hf Hf Hf O Hf O Hf Hf O O Hf O Hf O Hf O Hf O O Hf O O O Hf O Hf O O O O O O O O O O Hf O O O O O O O O O O O Hf Hf Hf O Hf O O Hf O O O O Hf O Hf O Hf O O O O O W O O O O W O W W W O O O W O O Pb O O O O Pb O O O O", "tags": "0101000010011010010001010111010000100011110111101101010110111110100100111122112212211212121122221111122122211221212221111222122111121211122221211111111111111111111111111111", "positions_angstrom": [[2.121, 7.28, 5.487], [7.368, 1.051, 10.906], [10.264, 1.556, 8.222], [8.437, 10.478, 18.428], [2.691, 8.242, 7.977], [8.355, 8.876, 7.042], [4.831, 10.38, 6.371], [0.05, 10.174, 6.261], [3.84, 5.41, 13.391], [6.27, 8.581, 8.61], [0.687, 0.964, 6.999], [1.64, 7.181, 12.743], [1.365, 2.486, 10.21], [10.127, 7.461, 5.858], [0.55, 7.197, 11.573], [0.096, 8.623, 8.274], [5.405, 4.219, 6.637], [5.935, 5.17, 10.32], [1.073, 3.748, 7.827], [0.381, 2.865, 8.981], [3.674, 9.359, 5.792], [8.449, 3.773, 10.406], [3.021, 3.514, 5.964], [8.66, 0.096, 11.062], [0.8, 4.905, 5.503], [6.508, 1.976, 16.265], [2.977, 2.734, 18.012], [1.364, 9.78, 17.888], [0.868, 6.426, 6.071], [2.232, 1.456, 12.517], [1.425, 3.586, 6.252], [3.498, 0.993, 8.594], [4.831, 1.484, 5.897], [4.603, 10.494, 7.963], [6.052, 0.325, 10.515], [6.742, 6.724, 6.88], [9.913, 8.779, 6.812], [4.023, 2.496, 8.196], [3.241, 0.71, 10.155], [1.558, 1.05, 14.816], [5.267, 7.573, 13.753], [5.513, 6.337, 11.406], [6.857, 8.356, 7.124], [3.432, 2.53, 15.128], [10.166, 5.831, 11.749], [9.792, 3.885, 9.561], [5.588, 3.795, 11.194], [1.055, 6.288, 7.69], [2.985, 1.331, 13.988], [10.002, 10.041, 11.735], [1.317, 7.613, 8.58], [6.732, 4.378, 17.822], [0.813, 2.128, 5.849], [10.009, 8.433, 11.731], [2.126, 0.716, 7.741], [1.489, 4.215, 12.778], [0.808, 0.009, 10.889], [6.137, 9.443, 6.128], [7.763, 2.358, 10.018], [1.349, 7.286, 10.152], [1.911, 1.177, 10.989], [8.774, 3.763, 12.006], [3.831, 10.463, 14.238], [5.452, 5.758, 7.25], [5.241, 6.118, 13.033], [3.242, 7.932, 6.459], [4.287, 6.706, 6.644], [7.526, 5.05, 10.06], [4.372, 2.923, 6.653], [5.309, 5.519, 8.857], [0.023, 1.192, 14.381], [10.426, 5.476, 14.444], [0.916, 9.983, 21.888], [9.705, 3.614, 21.293], [2.569, 3.471, 23.492], [4.319, 4.885, 23.978], [5.972, 4.0, 21.306], [2.64, 3.013, 21.378], [4.319, 10.133, 23.991], [6.074, 5.997, 23.697], [5.909, 8.077, 21.481], [9.568, 3.468, 23.496], [0.819, 4.883, 23.978], [2.681, 9.167, 21.253], [5.198, 4.528, 17.128], [2.569, 0.745, 23.695], [7.955, 6.013, 20.008], [4.318, 8.759, 25.463], [9.864, 8.321, 21.204], [7.815, 3.51, 25.45], [2.125, 5.913, 14.187], [6.242, 0.804, 19.296], [9.57, 2.217, 25.079], [2.568, 8.719, 23.508], [4.316, 3.513, 25.448], [0.82, 10.131, 23.991], [0.052, 9.187, 17.075], [7.93, 4.658, 21.827], [9.306, 7.493, 19.406], [2.532, 5.959, 21.056], [8.207, 8.473, 16.356], [7.821, 4.883, 23.981], [0.819, 6.317, 25.508], [7.13, 10.008, 21.562], [4.32, 1.074, 25.508], [6.066, 3.473, 23.494], [6.067, 8.721, 23.508], [0.746, 2.271, 21.51], [9.658, 0.829, 15.7], [0.82, 1.073, 25.509], [0.822, 3.512, 25.448], [7.99, 7.507, 21.517], [2.57, 7.464, 25.087], [6.668, 4.007, 19.392], [7.825, 6.317, 25.511], [9.569, 0.74, 23.7], [6.071, 0.746, 23.697], [0.953, 4.768, 21.918], [5.833, 8.216, 19.364], [1.297, 9.275, 19.475], [3.892, 7.466, 21.374], [9.57, 5.995, 23.693], [9.567, 8.717, 23.506], [4.319, 6.318, 25.507], [4.263, 1.342, 19.121], [7.818, 10.131, 23.993], [6.07, 2.221, 25.078], [2.794, 9.324, 17.214], [0.516, 0.781, 20.143], [3.894, 9.817, 19.393], [2.469, 4.342, 19.949], [2.57, 2.222, 25.077], [4.428, 9.851, 21.934], [2.568, 5.998, 23.692], [6.036, 6.051, 20.84], [3.34, 6.974, 18.813], [4.146, 8.667, 15.005], [7.82, 1.072, 25.513], [9.571, 7.464, 25.087], [0.82, 8.759, 25.463], [6.071, 7.466, 25.088], [4.62, 2.583, 20.609], [7.815, 8.757, 25.464], [7.248, 2.141, 21.419], [5.089, 1.874, 17.089], [5.139, 8.316, 16.718], [7.698, 0.774, 20.371], [7.082, 1.782, 12.413], [10.125, 2.718, 13.951], [7.547, 5.78, 17.884], [1.014, 0.839, 18.16], [10.271, 4.387, 13.034], [4.393, 2.249, 13.02], [4.328, 8.341, 18.347], [3.683, 3.524, 16.62], [8.752, 10.089, 16.76], [7.156, 0.502, 16.168], [1.216, 7.448, 21.291], [2.57, 4.811, 16.1], [5.924, 3.065, 12.961], [4.082, 4.689, 21.928], [9.338, 10.15, 20.637], [9.725, 6.815, 17.308], [9.264, 1.983, 19.988], [6.269, 2.603, 14.775], [6.292, 4.9, 13.456], [10.086, 0.138, 13.236], [4.995, 8.946, 10.224], [2.67, 7.49, 15.187], [7.402, 3.127, 17.014], [9.562, 4.857, 19.823], [2.618, 1.147, 20.398]]}, "structure_after_r2SCAN": {"cell_angstrom": [10.5, 10.5, 31.0], "elements": "O Si O O O O Si O O O Si O O O Si O O Si O Si O Si O O O Si O Si Si O Si Si O O O O Si O O O O O Si O O O O O Si Si Si Si O O O O O O O O Si O O Si Si Si O O Si O Si O O Hf O Hf Hf Hf Hf O Hf O Hf Hf O O Hf O Hf O Hf O Hf O O Hf O O O Hf O Hf O O O O O O O O O O Hf O O O O O O O O O O O Hf Hf Hf O Hf O O Hf O O O O Hf O Hf O Hf O O O O O W O O O O W O W W W O O O W O O Pb O O O O Pb O O O O", "tags": "0101000010011010010001010111010000100011110111101101010110111110100100111122112212211212121122221111122122211221212221111222122111121211122221211111111111111111111111111111", "positions_angstrom": [[2.121, 7.28, 5.487], [7.353, 1.171, 10.944], [10.264, 1.556, 8.222], [8.398, 10.905, 18.439], [2.691, 8.242, 7.977], [8.355, 8.876, 7.042], [4.831, 10.38, 6.371], [0.05, 10.174, 6.261], [3.859, 5.757, 13.218], [6.27, 8.581, 8.61], [0.687, 0.964, 6.999], [1.464, 7.434, 12.737], [1.374, 2.493, 10.203], [10.127, 7.461, 5.858], [0.442, 7.312, 11.514], [0.096, 8.623, 8.274], [5.405, 4.219, 6.637], [6.002, 5.301, 10.295], [1.073, 3.748, 7.827], [0.381, 2.865, 8.981], [3.674, 9.359, 5.792], [8.444, 3.848, 10.416], [3.021, 3.514, 5.964], [8.741, 0.379, 11.141], [0.8, 4.905, 5.503], [6.537, 2.4, 16.302], [3.025, 3.238, 18.026], [1.334, 10.234, 17.849], [0.868, 6.426, 6.071], [2.303, 1.538, 12.508], [1.425, 3.586, 6.252], [3.498, 0.993, 8.594], [4.831, 1.484, 5.897], [4.603, 10.494, 7.963], [6.132, 0.308, 10.522], [6.742, 6.724, 6.88], [9.913, 8.779, 6.812], [4.023, 2.496, 8.196], [3.274, 0.731, 10.158], [1.64, 1.064, 14.798], [5.457, 7.799, 13.654], [5.632, 6.531, 11.318], [6.857, 8.356, 7.124], [3.375, 2.703, 15.181], [10.114, 5.923, 11.701], [9.799, 3.874, 9.582], [5.608, 3.972, 11.196], [1.055, 6.288, 7.69], [3.044, 1.5, 13.996], [10.017, 10.121, 11.733], [1.317, 7.613, 8.58], [6.698, 4.863, 17.753], [0.813, 2.128, 5.849], [9.865, 8.528, 11.556], [2.126, 0.716, 7.741], [1.587, 4.452, 12.627], [0.867, 0.025, 10.926], [6.137, 9.443, 6.128], [7.662, 2.481, 10.03], [1.339, 7.311, 10.151], [1.952, 1.211, 10.999], [8.768, 3.844, 12.016], [4.02, 10.712, 14.2], [5.452, 5.758, 7.25], [5.327, 6.35, 12.939], [3.242, 7.932, 6.459], [4.287, 6.706, 6.644], [7.585, 5.159, 10.023], [4.372, 2.923, 6.653], [5.309, 5.519, 8.857], [0.12, 1.241, 14.314], [10.492, 5.506, 14.388], [0.896, 10.614, 21.817], [9.592, 4.151, 21.192], [2.532, 4.145, 23.404], [4.282, 5.559, 23.89], [5.916, 4.636, 21.24], [2.572, 3.63, 21.334], [4.282, 10.806, 23.904], [6.036, 6.671, 23.61], [5.862, 8.714, 21.416], [9.53, 4.142, 23.408], [0.782, 5.557, 23.89], [2.656, 9.776, 21.217], [5.203, 4.953, 16.968], [2.531, 1.419, 23.608], [7.905, 6.631, 19.957], [4.28, 9.433, 25.375], [9.861, 8.927, 21.156], [7.778, 4.184, 25.363], [2.154, 6.176, 14.078], [6.288, 1.463, 19.321], [9.532, 2.891, 24.992], [2.531, 9.393, 23.42], [4.278, 4.187, 25.361], [0.783, 10.805, 23.904], [0.022, 9.582, 17.098], [7.878, 5.352, 21.745], [9.329, 8.029, 19.366], [2.517, 6.574, 20.927], [8.171, 8.856, 16.388], [7.784, 5.557, 23.894], [0.781, 6.991, 25.421], [7.176, 10.712, 21.568], [4.282, 1.748, 25.42], [6.029, 4.147, 23.406], [6.029, 9.394, 23.42], [0.679, 2.874, 21.411], [9.666, 1.091, 15.61], [0.782, 1.747, 25.422], [0.784, 4.186, 25.361], [7.935, 8.176, 21.42], [2.532, 8.138, 24.999], [6.505, 4.513, 19.313], [7.787, 6.991, 25.424], [9.532, 1.414, 23.612], [6.034, 1.42, 23.61], [0.908, 5.38, 21.818], [5.763, 8.84, 19.314], [1.268, 9.827, 19.459], [3.871, 8.089, 21.376], [9.533, 6.669, 23.606], [9.53, 9.391, 23.419], [4.282, 6.992, 25.419], [4.297, 1.91, 19.185], [7.78, 10.805, 23.906], [6.032, 2.895, 24.991], [2.72, 9.649, 17.199], [0.537, 1.379, 20.023], [3.857, 10.418, 19.249], [2.439, 4.906, 19.87], [2.533, 2.896, 24.99], [4.424, 10.502, 21.817], [2.53, 6.671, 23.605], [5.983, 6.669, 20.73], [3.3, 7.499, 18.897], [4.322, 8.887, 14.872], [7.782, 1.746, 25.425], [9.533, 8.137, 24.999], [0.782, 9.432, 25.375], [6.034, 8.14, 25.001], [4.594, 3.12, 20.734], [7.777, 9.431, 25.377], [7.515, 2.853, 21.378], [5.114, 2.312, 17.116], [5.107, 8.656, 16.691], [7.78, 1.402, 20.323], [6.97, 1.894, 12.431], [10.338, 2.741, 13.732], [7.502, 6.269, 17.827], [1.033, 1.312, 18.028], [10.366, 4.469, 12.946], [4.337, 2.58, 13.059], [4.25, 8.858, 18.286], [3.714, 3.86, 16.545], [8.739, 10.46, 16.777], [7.184, 0.936, 16.196], [1.196, 8.05, 21.269], [2.596, 5.107, 15.942], [5.921, 3.278, 12.962], [4.032, 5.346, 21.836], [9.373, 10.763, 20.589], [9.731, 7.188, 17.325], [9.306, 2.552, 19.758], [6.262, 2.931, 14.783], [6.311, 5.123, 13.422], [10.181, 0.077, 13.277], [4.999, 8.982, 10.217], [2.813, 7.763, 15.014], [7.415, 3.592, 17.004], [9.457, 5.387, 19.71], [2.59, 1.734, 20.357]]}, "run_times": ["melt and quench of 2 cells with the learned potential PET-MAD, 64 runs (172 atoms): 2,232 to 5,396 s each on 4 vCPUs (AMD EPYC, Intel Xeon).", "r²SCAN relaxation, 128 runs (172 atoms): 120 to 1,000 s each on 16 vCPUs (AMD EPYC, Intel Xeon).", "HSE06 single point, 4 runs (172 atoms): 479 to 562 s each on 16 vCPUs (AMD EPYC)."]}